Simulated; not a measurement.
{"formula": "Al2BiSb", "space_group": "I-42d", "property": "second-order optical susceptibility", "method": {"name": "r²SCAN perturbation theory to third order, for the electrons at low frequency with the ions held, on the structure from r²SCAN+rVV10", "program": "The DFT code, with our own scripts for the figures over directions", "known_error": "In our tests on CdTe, ZnGeP₂, GaAs and ZnO, whose gaps in r²SCAN are under 1.5 eV, the largest entries were 1.2, 1.2, 1.35 and 3.2 times those measured with infrared light (ZnO's by Zu et al., arXiv:2304.14532), and a smaller entry was far rougher."}, "notes": ["The response has local fields but no excitons, and keeps r²SCAN's own gap, which is about 1.1 eV on its k-mesh, though a mesh can miss the band edges.", "d is half of χ⁽²⁾, in Voigt's notation with x, y and z along a, b and c. Symmetry, and Kleinman's at low frequency, gives the entries that aren't listed, and all change sign in the inverted crystal.", "A powder's d is Kurtz and Perry's root mean square over orientations, which ignores phase matching. The largest d is a size, without its sign.", "A direction in square brackets is a lattice vector's.", "If spin–orbit coupling, which this response leaves out, makes the real gap narrower than r²SCAN's is without it, the electrons' response is probably larger, and if it closes or inverts the gap these values don't hold.", "The tests that give the known error had no compound of Bi.", "The remaining notes are on the crystal's structure and ground state.", "The ground state's two gaps alone don't show whether spin–orbit coupling has inverted the bands.", "Without spin–orbit coupling, the gap in r²SCAN+rVV10 of a compound of Pb, Bi or Po can be far wider than the real one, as it is in PbTe and Bi₂Te₃.", "With spin–orbit coupling a gap in r²SCAN+rVV10 is usually too narrow, unless the bands are inverted, so it needn't be nearer the real one than the gap without."], "structure": {"cell": {"a": 6.247, "c": 12.489}, "sites": [["Al", "8d", 0.2591, 0.25, 0.125], ["Bi", "4a", 0, 0, 0], ["Sb", "4b", 0, 0, 0.5]], "relaxed_in": "r²SCAN+rVV10", "starting_structure": "a calculated one from the Alexandria database"}, "values": {"powder_d_pm_per_V": 88.6, "largest_d_with_pump_and_harmonic_polarised_alike_pm_per_V": 121, "light_polarised_for_that_d": "along [221]", "d_pm_per_V": {"d14": -105}, "refractive_indices_for_light_polarised": {"across c": 3.465, "along c": 3.465}, "miller_ratio_pm_per_V": 0.066}, "ground_state": {"method": "r²SCAN+rVV10", "program": "dft", "energy_above_hull_meV_per_atom": 14, "magnetic_order": "none"}, "notes_on_the_results": {"notes": ["Miller's ratio is the powder's d over the cube of the mean linear susceptibility. The run bounds its own numerical error at 0.02 pm/V in an entry of d."]}, "run_times": {"this_property": ["r²SCAN DFPT Raman tensors and χ⁽²⁾ with their ground state (8 atoms, 4×4×4 k-mesh, 9×9×9 k-mesh for the density and further k-points of its own for the field's response): 16 min on 16 vCPUs (AMD EPYC)."]}}